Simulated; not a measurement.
{"material": "amorphous SiO₂/largely crystalline HfO₂ with an oxide layer of 75% Ba and 25% Cs", "family": "dipole layers between amorphous silica and largely crystalline hafnia", "design": {"dopant": "Ba", "codopant": "Cs", "share": 25}, "added_cations_1e14_per_cm2": {"Ba": 5.44, "Cs": 1.81}, "method": "Learned potentials made this structure. NEP89 quenched the two films, and PET-MAD relaxed them, and then, with every mass set to 25 u, melted the middle of the stack at 5000 K, held it at 3200 K for 4.5 ps, cooled it to 1400 K in 9 ps and then to 100 K, and relaxed it. r²SCAN at 500 eV (PAW, Γ point, dipole correction) then relaxed it for up to 12 steps, towards 0.12 eV/Å. Atoms tagged 0 stayed where the potentials put them, and those tagged 2 moved as one body. The undoped stacks' and crystalline oxides' values were calculated beforehand in the DFT code, with the same PAW files. A threshold shift is the vacuum step of a blank, which is the same stack with a layer of HfO₂, less this stack's.", "check_against_measurements": "This method missed its check: for six elements, differences between mean shifts were 0.32 V off, where 0.25 was allowed and predicting no change gives 0.44. That supports a large change's direction, and not its size. The other quantities are unchecked. No measured shift was compared for Ba. No measured shift was compared for Cs.", "limits": "There is no silicon channel, gate metal or fixed charge, and the layer was put at the interface by hand. The potentials have no explicit long-range electrostatics. PET-MAD's energies favour large dipoles more than r²SCAN's do, so it probably exaggerates differences between layers. The slab's free faces can set its gap. The melt's height is fixed by an assumed volume for each oxide, which the added thickness mostly repeats.", "note": "This is one small glass. Its step scatters from glass to glass by 0.6 to 1.2 V, depending on the layer, so only the mean of many is a prediction. A state's shares are as the DFT code divides it among the atoms, and another division would give other shares.", "zero_of_the_shifts": "The blank only adds HfO₂ to HfO₂, which should shift nothing, yet its vacuum step lies 0.26 ± 0.05 V from that of the stack with no layer, for an unknown cause. So the zero of these shifts is unsure by about that much, and those from the blank were mostly more negative than the measured ones.", "threshold_shift_of_all_cells_V": {"mean": -1.542, "standard_error": 0.089, "cells": 127, "mean_from_the_stack_with_no_layer": -1.273}, "r2SCAN": {"vacuum_step_hafnia_less_silica_eV": -0.603, "slab_gap_eV": 4.234, "highest_filled_state_shares": {"Si": 0.02, "O": 0.94, "Hf": 0.02, "Ba": 0.01, "Cs": 0.02}, "lowest_empty_state_shares": {"Si": 0.05, "O": 0.57, "Hf": 0.11, "Ba": 0.2, "Cs": 0.07}, "threshold_shift_V": -1.418, "largest_force_left_eV_per_angstrom": 0.513, "dopants": {"Ba": {"effective_coordination_number": 5.2, "oxygen_bond_angstrom": 2.659, "share_of_its_oxygens_on_Si": 0.44, "share_of_its_oxygens_on_Hf": 0.67}, "Cs": {"effective_coordination_number": 6.03, "oxygen_bond_angstrom": 3.019, "share_of_its_oxygens_on_Si": 0.92, "share_of_its_oxygens_on_Hf": 0.15}}, "Si_O_Si_bridges": 43, "oxygens_on_one_Si": 10, "O_O_bonds": 0}, "structure_from_the_learned_potentials": {"cell_angstrom": [10.5, 10.5, 30.0], "elements": "Si O O Si O O Si O O O O O O O O O O O Si Si O Si O O O O Si Si O O Si O O Si Si O Si O Si Si O O O O Si Si O O O O O O O Si Si O O O Si Si Si O O Si O O O Si O O O Si O Hf Hf O Hf O O O Hf O O Hf O O O O O O Hf Hf Hf O O O O Hf O Hf Hf O O Hf Hf O O Hf O Hf Hf O Hf O Hf O Hf O O O O O Hf O O Hf O O O Hf O O O O O O O O O O O Hf O Hf O O Ba O Cs Ba Cs Ba O O O Ba O Ba Ba", "tags": "110110010111001001101111011001000100010100000111100100100011011010001010111222122112212221121211222211121221122221121111221122121121211221221112111111111111111", "positions_angstrom": [[4.107, 9.56, 11.558], [3.499, 6.931, 9.641], [6.627, 9.704, 5.474], [1.45, 0.449, 11.377], [7.173, 6.799, 15.603], [6.718, 4.893, 7.667], [4.509, 2.993, 8.381], [5.877, 2.937, 9.226], [7.6, 8.615, 7.765], [0.616, 0.952, 12.68], [5.142, 5.866, 11.34], [7.704, 10.319, 9.821], [5.556, 5.339, 5.33], [1.045, 4.351, 5.991], [4.217, 9.792, 9.947], [8.348, 3.036, 8.331], [1.243, 9.675, 5.604], [7.35, 5.0, 10.139], [0.886, 5.769, 11.155], [0.204, 8.68, 6.381], [3.668, 8.007, 11.972], [8.422, 0.946, 10.791], [2.875, 0.019, 12.025], [0.831, 7.018, 10.075], [4.457, 6.346, 7.45], [5.364, 9.835, 12.475], [3.715, 6.591, 11.184], [7.862, 9.688, 6.55], [9.864, 2.401, 6.294], [0.464, 4.231, 10.602], [4.021, 10.445, 8.49], [7.293, 3.114, 5.882], [2.915, 6.08, 5.357], [0.536, 2.746, 9.875], [3.371, 5.82, 8.513], [4.822, 3.277, 6.801], [7.117, 3.914, 8.911], [0.87, 9.69, 10.491], [1.555, 5.878, 6.247], [6.696, 6.32, 10.94], [3.652, 4.265, 8.93], [3.831, 10.454, 5.37], [1.917, 5.953, 7.828], [3.85, 1.557, 8.58], [6.113, 4.17, 6.329], [9.737, 0.509, 13.505], [6.655, 7.674, 9.995], [0.091, 6.04, 12.486], [7.44, 2.096, 11.227], [1.891, 1.73, 6.223], [5.171, 9.845, 7.508], [1.732, 1.826, 10.524], [8.015, 0.734, 7.039], [0.844, 2.901, 6.727], [2.908, 6.286, 16.395], [9.223, 9.119, 5.872], [2.683, 10.059, 7.655], [0.941, 3.118, 8.341], [0.232, 8.467, 9.58], [7.726, 8.741, 9.385], [2.395, 0.167, 6.168], [2.495, 5.606, 11.59], [7.374, 6.657, 12.325], [8.362, 2.306, 6.86], [9.78, 1.708, 10.15], [4.749, 7.971, 5.451], [0.517, 7.113, 5.989], [4.431, 6.442, 5.836], [9.172, 8.244, 9.923], [0.293, 8.938, 7.988], [8.804, 0.044, 12.171], [5.069, 9.499, 5.909], [10.457, 9.054, 18.914], [6.344, 2.162, 20.582], [9.163, 0.205, 19.283], [3.738, 9.067, 22.85], [4.855, 7.318, 23.139], [6.22, 0.316, 24.612], [2.79, 6.323, 18.046], [3.736, 5.572, 22.851], [4.853, 0.317, 23.137], [0.008, 5.853, 18.963], [4.549, 5.942, 16.169], [7.519, 9.061, 24.24], [3.738, 2.069, 22.849], [10.336, 7.416, 21.018], [8.988, 5.564, 22.851], [6.264, 2.061, 22.653], [8.663, 0.311, 24.662], [5.436, 1.711, 18.762], [9.094, 7.322, 19.348], [2.27, 9.066, 24.244], [1.131, 5.455, 20.519], [3.414, 3.819, 24.663], [5.106, 0.299, 20.986], [2.084, 4.977, 15.974], [8.663, 3.81, 24.661], [4.853, 3.82, 23.137], [8.668, 7.313, 24.668], [7.515, 2.061, 24.238], [3.854, 0.185, 19.196], [3.01, 1.058, 17.685], [10.148, 9.785, 14.462], [2.268, 2.068, 24.239], [6.554, 1.689, 17.075], [0.972, 3.818, 24.613], [8.99, 9.061, 22.85], [1.258, 9.044, 20.523], [5.303, 5.815, 18.837], [10.107, 7.313, 23.142], [10.103, 3.813, 23.138], [1.019, 9.056, 22.66], [7.518, 5.562, 24.24], [10.35, 0.207, 21.025], [6.519, 9.057, 20.517], [3.419, 7.32, 24.67], [1.107, 2.142, 20.551], [7.87, 5.97, 18.381], [2.362, 7.156, 20.661], [7.495, 3.692, 19.981], [6.266, 9.059, 22.656], [6.226, 7.313, 24.613], [3.889, 7.376, 19.343], [2.182, 3.782, 19.972], [6.222, 3.816, 24.611], [2.267, 5.568, 24.243], [2.659, 9.018, 18.96], [1.014, 2.061, 22.655], [5.164, 3.83, 21.028], [6.418, 5.67, 16.951], [6.266, 5.563, 22.655], [5.173, 9.022, 18.982], [1.016, 5.562, 22.657], [10.384, 3.816, 21.052], [6.655, 3.669, 16.624], [3.414, 0.319, 24.662], [8.987, 2.06, 22.847], [0.083, 1.719, 18.926], [0.976, 7.312, 24.618], [0.972, 0.318, 24.612], [7.62, 0.511, 20.548], [6.488, 5.432, 20.438], [5.119, 7.337, 21.008], [10.104, 0.312, 23.138], [8.978, 1.697, 14.244], [7.622, 7.167, 20.732], [5.165, 8.108, 14.539], [8.306, 1.196, 17.724], [8.606, 4.111, 12.829], [9.4, 3.788, 17.959], [1.941, 3.515, 13.62], [6.409, 1.385, 13.358], [2.699, 7.745, 15.736], [7.952, 9.016, 19.02], [2.363, 0.482, 20.546], [3.485, 3.62, 17.806], [5.876, 0.55, 15.738], [9.123, 7.573, 13.791], [1.396, 9.793, 16.564]]}, "structure_after_r2SCAN": {"cell_angstrom": [10.5, 10.5, 30.0], "elements": "Si O O Si O O Si O O O O O O O O O O O Si Si O Si O O O O Si Si O O Si O O Si Si O Si O Si Si O O O O Si Si O O O O O O O Si Si O O O Si Si Si O O Si O O O Si O O O Si O Hf Hf O Hf O O O Hf O O Hf O O O O O O Hf Hf Hf O O O O Hf O Hf Hf O O Hf Hf O O Hf O Hf Hf O Hf O Hf O Hf O O O O O Hf O O Hf O O O Hf O O O O O O O O O O O Hf O Hf O O Ba O Cs Ba Cs Ba O O O Ba O Ba Ba", "tags": "110110010111001001101111011001000100010100000111100100100011011010001010111222122112212221121211222211121221122221121111221122121121211221221112111111111111111", "positions_angstrom": [[4.083, 9.532, 11.557], [3.534, 6.95, 9.615], [6.627, 9.704, 5.474], [1.463, 0.459, 11.338], [8.101, 5.775, 15.223], [6.718, 4.893, 7.667], [4.509, 2.993, 8.381], [5.874, 2.943, 9.231], [7.6, 8.615, 7.765], [0.637, 1.142, 12.583], [5.122, 5.879, 11.345], [7.764, 10.265, 9.838], [5.556, 5.339, 5.33], [1.045, 4.351, 5.991], [4.187, 9.782, 9.942], [8.348, 3.036, 8.331], [1.243, 9.675, 5.604], [7.347, 4.962, 10.155], [0.899, 5.748, 11.116], [0.204, 8.68, 6.381], [3.57, 8.015, 11.938], [8.484, 0.888, 10.804], [2.874, 0.029, 12.018], [0.869, 6.995, 10.022], [4.457, 6.346, 7.45], [5.38, 9.732, 12.419], [3.697, 6.622, 11.162], [7.862, 9.688, 6.55], [9.864, 2.401, 6.294], [0.508, 4.195, 10.592], [4.021, 10.445, 8.49], [7.293, 3.114, 5.882], [2.915, 6.08, 5.357], [0.549, 2.727, 9.859], [3.371, 5.82, 8.513], [4.822, 3.277, 6.801], [7.117, 3.914, 8.911], [0.858, 9.677, 10.501], [1.555, 5.878, 6.247], [6.706, 6.274, 10.952], [3.652, 4.265, 8.93], [3.831, 10.454, 5.37], [1.917, 5.953, 7.828], [3.85, 1.557, 8.58], [6.113, 4.17, 6.329], [9.973, 0.332, 13.47], [6.69, 7.632, 10.018], [0.077, 6.067, 12.4], [7.449, 1.982, 11.274], [1.891, 1.73, 6.223], [5.171, 9.845, 7.508], [1.775, 1.777, 10.408], [8.015, 0.734, 7.039], [0.844, 2.901, 6.727], [3.751, 5.168, 15.795], [9.223, 9.119, 5.872], [2.683, 10.059, 7.655], [0.941, 3.118, 8.341], [0.248, 8.443, 9.573], [7.753, 8.695, 9.387], [2.395, 0.167, 6.168], [2.501, 5.607, 11.531], [7.351, 6.539, 12.364], [8.362, 2.306, 6.86], [9.788, 1.7, 10.13], [4.749, 7.971, 5.451], [0.517, 7.113, 5.989], [4.431, 6.442, 5.836], [9.194, 8.17, 9.905], [0.293, 8.938, 7.988], [8.939, -0.015, 12.171], [5.069, 9.499, 5.909], [11.418, 7.834, 18.21], [7.332, 0.926, 19.832], [10.124, -1.024, 18.639], [4.742, 7.839, 22.123], [5.859, 6.091, 22.412], [7.224, -0.912, 23.884], [3.648, 5.055, 17.448], [4.74, 4.345, 22.123], [5.857, -0.91, 22.409], [0.93, 4.64, 18.247], [5.417, 5.022, 15.571], [8.523, 7.834, 23.512], [4.742, 0.842, 22.121], [11.311, 6.194, 20.294], [9.992, 4.337, 22.124], [7.268, 0.834, 21.926], [9.667, -0.916, 23.934], [6.48, 0.492, 17.989], [10.032, 6.095, 18.684], [3.274, 7.838, 23.516], [2.114, 4.241, 19.767], [4.418, 2.592, 23.936], [6.085, -0.94, 20.228], [3.086, 3.822, 15.23], [9.667, 2.582, 23.933], [5.856, 2.593, 22.409], [9.672, 6.086, 23.94], [8.519, 0.833, 23.51], [4.884, -1.037, 18.424], [4.035, -0.194, 16.884], [10.715, 9.593, 14.173], [3.271, 0.84, 23.512], [7.687, 0.538, 16.264], [1.975, 2.59, 23.885], [9.993, 7.834, 22.123], [2.244, 7.838, 19.797], [6.181, 4.577, 18.206], [11.111, 6.086, 22.415], [11.107, 2.585, 22.41], [2.022, 7.829, 21.932], [8.522, 4.335, 23.512], [11.365, -1.002, 20.31], [7.471, 7.835, 19.799], [4.423, 6.092, 23.942], [2.108, 0.928, 19.82], [8.728, 4.686, 17.829], [3.325, 5.964, 19.992], [8.518, 2.441, 19.321], [7.27, 7.832, 21.928], [7.23, 6.086, 23.886], [4.828, 6.157, 18.666], [3.164, 2.567, 19.23], [7.225, 2.589, 23.884], [3.271, 4.341, 23.515], [3.633, 7.813, 18.257], [2.018, 0.834, 21.928], [6.163, 2.583, 20.288], [7.232, 4.542, 16.382], [7.269, 4.336, 21.927], [6.149, 7.767, 18.216], [2.019, 4.334, 21.93], [11.382, 2.604, 20.303], [7.192, 2.55, 15.987], [4.417, -0.908, 23.934], [9.991, 0.833, 22.12], [1.11, 0.453, 18.188], [1.98, 6.085, 23.891], [1.976, -0.91, 23.885], [8.606, -0.74, 19.903], [7.486, 4.189, 19.738], [6.087, 6.15, 20.29], [11.107, -0.916, 22.41], [9.097, 1.24, 14.493], [8.595, 5.96, 20.07], [5.759, 7.505, 14.287], [9.292, 0.019, 17.156], [8.907, 3.92, 12.916], [10.368, 2.568, 17.318], [3.466, 3.168, 12.566], [6.478, 1.164, 13.329], [3.42, 6.646, 15.232], [8.914, 7.791, 18.324], [3.378, -0.697, 19.762], [4.486, 2.407, 17.081], [6.973, -0.774, 15.087], [9.233, 7.587, 13.703], [2.207, 8.825, 15.984]]}, "run_times": ["melt and quench of 2 cells with the learned potential PET-MAD, 64 runs (159 atoms): 1,975 to 6,452 s each on 4 vCPUs (AMD EPYC, Intel Xeon).", "r²SCAN relaxation, 127 runs (159 atoms): 155 to 1,009 s each on 16 vCPUs (AMD EPYC, Intel Xeon).", "HSE06 single point, 4 runs (159 atoms): 439 to 896 s each on 16 vCPUs (AMD EPYC, Intel Xeon).", "r²SCAN relaxation (159 atoms): 468 s on 16 vCPUs (AMD EPYC)."]}